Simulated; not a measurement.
{"layers_of": "NH", "formula": "HN", "series": "Only the coverage changes.", "face": "RuAl(100)", "about": "Part of a network of reactions for the thermal atomic layer deposition of RuAl on itself. The slab was cut from the crystal at rev-vdW-DF2's lattice (a = 2.993 Å), and is 8.8 Å thick, with its lowest 57% of atoms held and Al outermost. In rev-vdW-DF2 it had the lowest surface energy of 8 endings of 5 low-index faces that aren't polar, each in its smallest cell, at chemical potentials midway between those of the film's equilibria with its two neighbouring solids. In rev-vdW-DF2's tests of this slab with Cl, CO and an adatom, a finer k-mesh than the energies' moved an energy of adsorption by up to 0.02 eV (0.9%), a wider cell (where the site was the same) by 0.02 eV (0.9%), and more held layers by 0.02 eV (1.2%), where the percentages are of those energies' mean size.", "method": "Plane-wave PAW DFT in our DFT code. rev-vdW-DF2 made the structures and vibrations, from starts that learned potentials proposed, and r²SCAN+rVV10, optB88-vdW and RPBE are single points on those structures. optB88-vdW is close kin to rev-vdW-DF2, so their agreement shows little. RPBE has no dispersion, so it binds large fragments too weakly, to the slab and to each other. A star marks what is adsorbed. Energies are electronic, with no zero-point energy unless they say so. PET-MAD ran with D3 dispersion. The slab is Al48Ru36, with its lowest 48 atoms held, in a cell of 1.07 nm² by 25 Å, with a dipole correction. Its k-mesh is 2×2 shifted for structures and 3×3 for energies, which are extrapolated from a Gaussian smearing of 0.2 eV. Each energy had a search for lower electronic states. rev-vdW-DF2's also tested for a magnet, and the other methods have spin only where it found one. Each layer is the lowest that was found with every copy whole and touching the slab, and with no atom of the slab over about 1.8 Å from its site. It has to repeat with the cell, so an order that doesn't fit is missed. Copies may not come within bonding distance, of about 1.25 single bonds, except by metal, Si or B atoms, or as bare P. Nothing here tests a layer against breaking up, or against a compound of the film.", "known_errors": ["Against 9 binding energies of H, O and small molecules on Ru, Rh and Ir, derived from measurements, the mean absolute error was 0.33 eV (29% of the mean size) in rev-vdW-DF2, 0.49 (43%) in r²SCAN+rVV10, 0.33 (29%) in optB88-vdW and 0.29 (25%) in RPBE. In rev-vdW-DF2, all of them were too strong. RPBE's error is mostly that of NH₃ and two alkanes, which it binds too weakly or not at all. In rev-vdW-DF2, 7 differences between them of over 0.2 eV (0.61 on average) were 25% off, and 100% had the right sign. So rev-vdW-DF2 missed our pass mark (0.2 eV and 25%, with differences under 50% off and 85% right in sign). Trends between faces are barely tested. No measured case had a halogen, a precursor or a large ligand, or was on Mo or a compound.", "Against the 7 densest layers seen in vacuum on Ru and Rh, the mean absolute error was 0.10 of a layer (17% of the mean size) in rev-vdW-DF2, 0.14 (23%) in r²SCAN+rVV10, 0.10 (17%) in optB88-vdW and 0.08 (14%) in RPBE. Ours end where one more molecule binds by under 30 kT, partly at assumed temperatures, and Cl's and Br's were 56% and 31% too dense in rev-vdW-DF2, though slow sticking may limit the measured ones. Against 2 measured falls of binding with coverage on Ru, the mean absolute error was 0.18 eV (41% of the mean size) in rev-vdW-DF2, 0.15 (34%) in r²SCAN+rVV10, 0.18 (40%) in optB88-vdW and 0.07 (16%) in RPBE. So rev-vdW-DF2 met our pass mark (20% in the layers, and 0.2 eV and 50% in the falls). No measured case was of a large ligand, or on Mo or a compound.", "For 42 random fragments and faces, a search twice as long from another seed differed by 0.010 eV a copy on average over 216 counts (4% of their mean change with coverage), and 0.24 at worst, where no atom of the slab had moved by over 0.8 Å. Where one had, it was 0.037 eV a copy on average over 69 counts (11% of their mean change with coverage), and 0.23 at worst.", "In 54 random cases with no spin in the narrower cells, VASP's r²SCAN+rVV10 gave the changes in a copy's mean energy with coverage within 0.011 eV of this program's on average (2.4% of their mean size), and 0.05 eV at worst."], "search": "At each count the learned potential PET-MAD began 64 to 96 relaxations, of ordered and random arrangements and of changes to the lowest. Another learned potential also ranked the lowest, with short anneals. DFT relaxed up to 4 of each count, and a lower one may exist.", "reaction": "NH3(g) → NH* + H2(g)", "how_to_read": "A further copy's energy is the mean for those added since the row before. Structures have z from the clean slab's highest atom. Distances between copies leave out H. Only the last listed copy vibrates, with everything else still, and it needn't be a typical one.", "clean_face_in_rev-vdW-DF2": {"sides_Å": [[10.79, 0.0], [-4.15, 9.96]], "repeats_of_its_smallest_cell": 12, "work_function_eV": 3.36, "highest_atoms_Å": "Ru 2.91 7.06 -1.26; Ru 5.40 5.40 -1.26; Ru 7.89 3.74 -1.26; Ru -1.25 6.23 -1.26; Ru 1.25 4.57 -1.26; Ru 3.74 2.91 -1.26; Ru 6.23 1.25 -1.26; Ru 4.57 9.55 -1.26; Ru -0.42 2.08 -1.26; Ru 2.08 0.42 -1.26; Ru 0.42 8.72 -1.26; Ru 7.06 7.89 -1.26; Al 2.49 9.13 0.00; Al 4.98 7.47 0.00; Al 7.47 5.81 0.00; Al -1.66 8.30 0.00; Al 0.83 6.64 0.00; Al 3.32 4.98 0.00; Al 5.81 3.32 0.00; Al 8.30 1.66 0.00; Al -0.83 4.15 0.00; Al 1.66 2.49 0.00; Al 4.15 0.83 0.00; Al 0.00 0.00 0.00"}, "layers": [{"copies": 1, "per_nm²": 0.9, "each_further_copy_eV": {"rev-vdW-DF2": -0.24, "r²SCAN+rVV10": -0.13, "optB88-vdW": -0.34, "RPBE": 0.18, "range": "0.52 eV, 234% of their mean size (0.21 eV without RPBE)", "signs": "differ, but only by RPBE's"}, "in_rev-vdW-DF2": {"copies_by_their_bonds": {"N to 2 Al": 1}, "bonds_to_the_slab_Å": {"N–Al": "1.88"}, "mean_bader_charge_e": -1.44, "work_function_eV": 3.46, "largest_move_of_a_slab_atom_Å": 0.13, "the_last_copy's_wavenumbers_cm-1": "174 490 495 636 824 3327", "structure_Å": "N 10.29 5.73 1.12; H 9.70 6.12 1.87"}}, {"copies": 4, "per_nm²": 3.7, "each_further_copy_eV": {"rev-vdW-DF2": -0.51, "r²SCAN+rVV10": -0.5, "optB88-vdW": -0.6, "RPBE": -0.01, "range": "0.59 eV, 146% of their mean size (0.10 eV without RPBE)", "signs": "too near zero to tell"}, "mean_of_all_copies_eV": {"rev-vdW-DF2": -0.44, "r²SCAN+rVV10": -0.4, "optB88-vdW": -0.53, "RPBE": 0.04}, "in_rev-vdW-DF2": {"copies_by_their_bonds": {"N to 2 Al": 4}, "bonds_to_the_slab_Å": {"N–Al": "1.88"}, "to_the_nearest_other_copy_Å": "2.99", "mean_bader_charge_e": -1.41, "work_function_eV": 3.64, "largest_move_of_a_slab_atom_Å": 0.11, "the_last_copy's_wavenumbers_cm-1": "246 508 522 722 930 3353", "structure_Å": "N 0.76 3.84 1.00; H 1.19 4.48 1.69; N 9.89 1.35 1.00; H 10.32 1.99 1.68; N 4.08 8.82 1.00; H 4.51 9.46 1.69; N 2.42 6.33 1.00; H 2.85 6.97 1.68"}}, {"copies": 6, "per_nm²": 5.6, "each_further_copy_eV": {"rev-vdW-DF2": -0.48, "r²SCAN+rVV10": -0.41, "optB88-vdW": -0.58, "RPBE": -0.01, "range": "0.57 eV, 154% of their mean size (0.17 eV without RPBE)", "signs": "too near zero to tell"}, "mean_of_all_copies_eV": {"rev-vdW-DF2": -0.45, "r²SCAN+rVV10": -0.41, "optB88-vdW": -0.55, "RPBE": 0.02}, "in_rev-vdW-DF2": {"copies_by_their_bonds": {"N to 2 Al": 6}, "bonds_to_the_slab_Å": {"N–Al": "1.88"}, "to_the_nearest_other_copy_Å": "2.99", "mean_bader_charge_e": -1.41, "work_function_eV": 3.83, "largest_move_of_a_slab_atom_Å": 0.11, "the_last_copy's_wavenumbers_cm-1": "247 502 533 726 940 3345", "structure_Å": "N -0.51 5.74 0.99; H -1.15 6.16 1.67; N 1.98 4.08 0.99; H 1.34 4.51 1.67; N 4.47 2.42 0.99; H 3.83 2.85 1.67; N 6.96 0.76 0.99; H 6.32 1.18 1.67; N 5.30 9.06 0.99; H 4.66 9.48 1.67; N 7.79 7.40 0.99; H 7.14 7.83 1.67"}}, {"copies": 8, "per_nm²": 7.4, "each_further_copy_eV": {"rev-vdW-DF2": -0.28, "r²SCAN+rVV10": -0.3, "optB88-vdW": -0.37, "RPBE": 0.27, "range": "0.64 eV, 210% of their mean size (0.09 eV without RPBE)", "signs": "differ, but only by RPBE's"}, "mean_of_all_copies_eV": {"rev-vdW-DF2": -0.41, "r²SCAN+rVV10": -0.38, "optB88-vdW": -0.5, "RPBE": 0.08}, "in_rev-vdW-DF2": {"copies_by_their_bonds": {"N to 2 Al and 1 Ru": 8}, "bonds_to_the_slab_Å": {"N–Al": "1.88", "N–Ru": "2.42"}, "to_the_nearest_other_copy_Å": "2.99", "mean_bader_charge_e": -1.41, "work_function_eV": 3.7, "largest_move_of_a_slab_atom_Å": 0.12, "the_last_copy's_wavenumbers_cm-1": "271 507 523 747 912 3350", "structure_Å": "N 4.99 4.75 0.96; H 5.40 5.35 1.68; N 3.33 2.26 0.96; H 3.74 2.86 1.68; N -2.48 9.73 0.96; H -2.07 10.33 1.68; N 6.65 7.24 0.96; H 7.06 7.84 1.68; N -0.01 2.72 0.96; H -0.42 2.12 1.68; N 9.12 0.23 0.96; H 8.71 -0.37 1.68; N 3.31 7.70 0.96; H 2.90 7.10 1.68; N 1.65 5.21 0.96; H 1.24 4.61 1.68"}}, {"copies": 10, "per_nm²": 9.3, "each_further_copy_eV": {"rev-vdW-DF2": -0.3, "r²SCAN+rVV10": -0.31, "optB88-vdW": -0.41, "RPBE": 0.22, "range": "0.63 eV, 203% of their mean size (0.11 eV without RPBE)", "signs": "differ, but only by RPBE's"}, "mean_of_all_copies_eV": {"rev-vdW-DF2": -0.39, "r²SCAN+rVV10": -0.37, "optB88-vdW": -0.48, "RPBE": 0.11}, "in_rev-vdW-DF2": {"copies_by_their_bonds": {"N to 2 Al and 1 Ru": 10}, "bonds_to_the_slab_Å": {"N–Al": "1.87 to 1.90", "N–Ru": "2.37 to 2.41"}, "to_the_nearest_other_copy_Å": "2.97 to 3.01", "mean_bader_charge_e": -1.41, "work_function_eV": 3.59, "largest_move_of_a_slab_atom_Å": 0.21, "the_last_copy's_wavenumbers_cm-1": "279 500 543 743 907 3348", "structure_Å": "N -1.02 2.54 0.94; H -0.42 2.15 1.69; N 2.25 7.43 0.94; H 2.83 7.03 1.69; N 4.77 5.78 0.97; H 5.37 5.37 1.69; N 7.26 4.17 0.94; H 7.88 3.78 1.66; N 5.13 9.17 0.99; H 4.56 9.55 1.75; N 6.79 0.87 0.94; H 6.22 1.25 1.70; N 1.78 4.21 0.98; H 1.24 4.57 1.77; N -0.23 9.12 0.94; H 0.37 8.71 1.66; N 4.29 2.53 0.94; H 3.72 2.92 1.71; N 1.48 0.85 0.97; H 2.09 0.45 1.69"}}, {"copies": 12, "per_nm²": 11.2, "each_further_copy_eV": {"rev-vdW-DF2": -0.44, "r²SCAN+rVV10": -0.49, "optB88-vdW": -0.54, "RPBE": 0.13, "range": "0.67 eV, 168% of their mean size (0.10 eV without RPBE)", "signs": "differ, but only by RPBE's"}, "mean_of_all_copies_eV": {"rev-vdW-DF2": -0.4, "r²SCAN+rVV10": -0.39, "optB88-vdW": -0.49, "RPBE": 0.11}, "in_rev-vdW-DF2": {"copies_by_their_bonds": {"N to 2 Al and 1 Ru": 12}, "bonds_to_the_slab_Å": {"N–Al": "1.89", "N–Ru": "2.38"}, "to_the_nearest_other_copy_Å": "2.99", "mean_bader_charge_e": -1.41, "work_function_eV": 3.47, "largest_move_of_a_slab_atom_Å": 0.12, "the_last_copy's_wavenumbers_cm-1": "300 514 520 760 889 3353", "structure_Å": "N -0.99 2.46 0.94; H -0.42 2.08 1.69; N 2.33 7.44 0.94; H 2.91 7.06 1.69; N 4.82 5.78 0.94; H 5.40 5.40 1.69; N 7.31 4.12 0.94; H 7.88 3.74 1.69; N 5.14 9.16 0.94; H 4.57 9.55 1.69; N 6.80 0.86 0.94; H 6.23 1.24 1.69; N 7.63 7.50 0.94; H 7.05 7.89 1.69; N -0.67 5.84 0.94; H -1.25 6.23 1.69; N 1.82 4.18 0.94; H 1.24 4.57 1.69; N -0.16 9.10 0.94; H 0.41 8.72 1.69; N 4.31 2.52 0.94; H 3.73 2.91 1.69; N 1.50 0.80 0.94; H 2.08 0.41 1.69"}}], "denser_layers": "With 13 copies PET-MAD's relaxations left no such layer: two copies came within bonding distance (32 starts). DFT didn't try that count. So the last row is where the search ended, and a real layer may saturate before or after it.", "whether_the_methods_agree_on_further_copies": {"margin_eV": 0.05, "on_each_member's_sign": {"agree": 0, "disagree": 4, "too_close_to_tell": 2}, "on_each_pair's_order": {"agree": 9, "disagree": 2, "too_close_to_tell": 4}}, "run_times": ["a search for a fragment's layers with the learned potential PET-MAD (112 atoms): 754 s on 16 vCPUs (AMD EPYC).", "anneals by molecular dynamics, and relaxations with a learned potential, and not DFT, 6 runs (86 to 108 atoms): 91 to 111 s each on one shared H100.", "relaxations with a learned potential, and not DFT, 6 runs (86 to 108 atoms): 1 s each on one shared H100.", "rev-vdW-DF2 relaxation of a slab in our DFT code, 20 runs (84 to 108 atoms): 28 to 133 s each on 16 vCPUs (AMD EPYC).", "rev-vdW-DF2 single point on a slab in our DFT code, with a search for lower electronic states, 8 runs (84 to 108 atoms): 19 to 363 s each on 16 vCPUs (AMD EPYC).", "r²SCAN+rVV10 single point on a slab in our DFT code, with a search for lower electronic states, 7 runs (84 to 108 atoms): 89 to 192 s each on 16 vCPUs (AMD EPYC).", "optB88-vdW single point on a slab in our DFT code, with a search for lower electronic states, 7 runs (84 to 108 atoms): 42 to 57 s each on 16 vCPUs (AMD EPYC).", "RPBE single point on a slab in our DFT code, with a search for lower electronic states, 7 runs (84 to 108 atoms): 21 to 54 s each on 16 vCPUs (AMD EPYC).", "rev-vdW-DF2 force constants of an adsorbate by finite differences in our DFT code, 6 runs (86 to 108 atoms): 135 to 245 s each on 16 vCPUs (AMD EPYC)."]}